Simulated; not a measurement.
{"formula": "Ba2PdO2F2", "space_group": "I4/mmm", "property": "optical response and colour of a metal", "method": {"name": "r²SCAN", "program": "dft", "known_error": "In our tests on 21 metals, its reflectance near 633 nm missed the measured one by 4 percentage points in the median, but by 19 to 28 in copper, TiN and AuAl₂, and in an earlier test by 38 in VN."}, "notes": ["The spectrum is that of independent particles, without local fields or spin–orbit coupling. The free electrons' damping isn't calculated, but taken as 0.1 eV. The transitions between bands are smeared by 0.1 eV, and their lifetimes, which would smooth peaks and dips, are left out.", "A reflectance is a flat surface's at normal incidence, and the colour is that of its mirror reflection in daylight. They and ε are means over polarisations. The film is free-standing and has that mean ε, and the sunlight is AM1.5G. The sphere is far smaller than the wavelength, and a value for a range is a mean over photon energy. The dip is the lowest clear local minimum from 390 to 750 nm, and its place is only rough.", "These are the figures of the magnetic order that is given, and can change much with that order. The plasma energy and colour can be far off if the moments are false.", "The lowest plasmon is taken as the first energy at which ε₁ rises through zero with an ε₂ under 2, or under 5 if that zero is sharp. The strongest peak of energy loss can lie far higher.", "The remaining notes are on the crystal's structure and ground state.", "Without a U, r²SCAN can turn an insulating oxide or halide with moments into a metal.", "r²SCAN can give a metal moments that are too large, or that the real one lacks, and can choose the wrong order."], "values": {"unscreened_plasma_energy_of_free_electrons_eV": 2.04, "least_unscreened_plasma_energy_over_polarisations_eV": 0.02, "polarisation_of_plasmon_and_onset": "across c", "lowest_plasmon_eV": 1.0, "interband_onset_eV": 1.13, "width_of_clear_window_above_plasmon_eV": 0.13, "reflectance_percent": {"450 nm": 15, "550 nm": 11, "633 nm": 9, "650 nm": 8}, "permittivity_at_633_nm": {"ε1": 3.3, "ε2": 0.38}, "dip_in_reflectance": {"wavelength_nm": 740, "reflectance_percent": 5}, "interband_ε2": {"0.5 eV": 0.02, "0.75 eV": 0.01, "1 eV": 0.01, "1.25 eV": 2.6, "1.5 eV": 1.0, "2 eV": 0.35, "3 eV": 2.0, "5 eV": 1.6}, "colour_CIELAB": {"L*": 39, "a*": 0, "b*": -11, "C*": 11}, "sunlight_absorbed_by_an_opaque_piece_percent": 82, "daylight_through_a_10_nm_film_percent": 92, "width_of_hyperbolic_range_eV": 0.66, "absorption_of_a_small_sphere_in_water_um2_per_um3": {"400 to 700 nm": 3.5, "700 to 1350 nm": 6.6}, "mean_interband_ε2_from_800_to_2500_nm": 0.78}, "structure": {"cell": {"a": 4.158, "c": 14.028}, "sites": [["Ba", "4e", 0, 0, 0.3653], ["Pd", "2a", 0, 0, 0], ["O", "4c", 0, 0.5, 0], ["F", "4d", 0, 0.5, 0.25]], "relaxed_in": "r²SCAN", "starting_structure": "a measured one from the Crystallography Open Database"}, "ground_state": {"method": "r²SCAN", "program": "dft", "energy_above_hull_meV_per_atom": 66, "magnetic_order": "ferromagnetic", "kind_of_order_is_decided_in_this_method": false}, "notes_on_the_results": {"notes": ["The free electrons' plasma energy is 2.04 eV (2.5 across c and 0.0 along c). The plasmon is given for light polarised across c, where the crystal conducts best. With the transitions between bands, the lowest plasmon lies at 1.00 eV, where that polarisation's ε₁ rises through zero and ε₂, with the free electrons' part, is 0.64. By axis, the lowest plasmons are: 1.00 eV across c and none under 8 eV along c.", "Up to 8 eV, the mean ε₂ of the transitions between bands has local peaks of 3.0 at 1.3 eV, 4.2 at 4.0 eV and 2.1 at 6.3 eV. For light polarised across c, the ε₂ of the transitions between bands first reaches 1 at 1.13 eV. It stays under 1 from the plasmon up to 1.13 eV, which is a clear window of 0.13 eV.", "Between 0.5 and 5 eV, a small sphere of it in water absorbs with its most prominent peak at 0.83 eV, where its cross-section for each volume is 54 μm² per μm³ and ε is −3.4 + 1.1i for the polarisation that absorbs most. The sphere's plasmon needs ε₁ near −3.5 and a small ε₂.", "From 0.3 eV, the lowest energy that is looked at, to 0.96 eV the crystal is hyperbolic: ε₁ is negative for one polarisation and positive for another, and in both larger in size than ε₂. The loss matters least at 0.62 eV, where ε is −11 + 2.6i across c and 3.5 + 0.00i along c. Its upper end is set by the negative ε₁, and just beyond it ε is −0.53 + 0.69i across c."]}, "run_times": {"this_property": ["r²SCAN single point with independent-particle optics (7 atoms, 800 k-points, 52 empty bands, spin-polarised): 51 min on 4 vCPUs (AMD EPYC)."]}}